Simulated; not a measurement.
{"material": "amorphous SiO₂/largely crystalline HfO₂ with an oxide layer of 50% Nb and 50% Sc", "family": "dipole layers between amorphous silica and largely crystalline hafnia", "design": {"dopant": "Sc", "codopant": "Nb", "share": 50}, "added_cations_1e14_per_cm2": {"Nb": 3.63, "Sc": 3.63}, "method": "Learned potentials made this structure. NEP89 quenched the two films, and PET-MAD relaxed them, and then, with every mass set to 25 u, melted the middle of the stack at 5000 K, held it at 3200 K for 4.5 ps, cooled it to 1400 K in 9 ps and then to 100 K, and relaxed it. r²SCAN at 500 eV (PAW, Γ point, dipole correction) then relaxed it for up to 12 steps, towards 0.12 eV/Å. Atoms tagged 0 stayed where the potentials put them, and those tagged 2 moved as one body. The undoped stacks' and crystalline oxides' values were calculated beforehand in the DFT code, with the same PAW files. A threshold shift is the vacuum step of a blank, which is the same stack with a layer of HfO₂, less this stack's.", "check_against_measurements": "This method missed its check: for six elements, differences between mean shifts were 0.32 V off, where 0.25 was allowed and predicting no change gives 0.44. That supports a large change's direction, and not its size. The other quantities are unchecked. No measured shift was compared for Nb. Measured with Sc alone, in other stacks: −0.05 V for a whole film of its oxide, with fixed charge taken out (Adachi et al., ECS Transactions 11(4), 157, 2007).", "limits": "There is no silicon channel, gate metal or fixed charge, and the layer was put at the interface by hand. The potentials have no explicit long-range electrostatics. PET-MAD's energies favour large dipoles more than r²SCAN's do, so it probably exaggerates differences between layers. The slab's free faces can set its gap. The melt's height is fixed by an assumed volume for each oxide, which the added thickness mostly repeats.", "note": "This is one small glass. Its step scatters from glass to glass by 0.6 to 1.2 V, depending on the layer, so only the mean of many is a prediction. A state's shares are as the DFT code divides it among the atoms, and another division would give other shares.", "zero_of_the_shifts": "The blank only adds HfO₂ to HfO₂, which should shift nothing, yet its vacuum step lies 0.26 ± 0.05 V from that of the stack with no layer, for an unknown cause. So the zero of these shifts is unsure by about that much, and those from the blank were mostly more negative than the measured ones. This layer's mean shift is negative from the blank and positive from the stack with no layer, so the calculation doesn't show which way it moves a threshold.", "threshold_shift_of_all_cells_V": {"mean": -0.1, "standard_error": 0.065, "cells": 128, "mean_from_the_stack_with_no_layer": 0.164}, "r2SCAN": {"vacuum_step_hafnia_less_silica_eV": -0.868, "slab_gap_eV": 3.259, "highest_filled_state_shares": {"Si": 0.0, "O": 0.96, "Hf": 0.04, "Sc": 0.0, "Nb": 0.0}, "lowest_empty_state_shares": {"Si": 0.01, "O": 0.32, "Hf": 0.01, "Sc": 0.02, "Nb": 0.64}, "threshold_shift_V": -1.274, "largest_force_left_eV_per_angstrom": 0.067, "dopants": {"Nb": {"effective_coordination_number": 4.42, "oxygen_bond_angstrom": 1.9, "share_of_its_oxygens_on_Si": 0.31, "share_of_its_oxygens_on_Hf": 0.38}, "Sc": {"effective_coordination_number": 4.99, "oxygen_bond_angstrom": 2.079, "share_of_its_oxygens_on_Si": 0.45, "share_of_its_oxygens_on_Hf": 0.55}}, "Si_O_Si_bridges": 41, "oxygens_on_one_Si": 14, "O_O_bonds": 0}, "structure_from_the_learned_potentials": {"cell_angstrom": [10.5, 10.5, 30.0], "elements": "Si Si O O O Si O Si Si O O Si O O Si O O O O O O Si O O Si Si Si Si O O O Si O O O O Si O Si O O O O O Si O O O Si O O Si O Si O O Si O O O Si O Si O O O O O Si O Si O Hf O Hf O O O O O O O O O Hf Hf Hf Hf O O O O O O O Hf Hf Hf O O O O O Hf Hf O O O O Hf O Hf O O O Hf O Hf Hf O Hf O O Hf O O O O Hf Hf Hf O Hf O O O O O Hf O Hf O O O O O O O Sc Sc Sc O O O O O O O Nb O Nb O O Nb Sc Nb O O", "tags": "110100111011100001001011010000100110001000000011011111000101111100111011111111111121212121222112112221222221222212122122121212212121112121111222111111111111111111111111", "positions_angstrom": [[9.629, 5.238, 12.702], [6.715, 8.143, 9.556], [6.332, 1.3, 5.493], [3.018, 0.877, 15.476], [5.314, 8.679, 8.7], [4.929, 1.329, 6.347], [4.919, 1.699, 11.996], [7.868, 3.534, 10.813], [1.057, 0.898, 12.77], [9.841, 3.925, 7.22], [6.443, 3.938, 11.607], [1.76, 1.907, 15.523], [1.469, 3.89, 11.694], [1.359, 10.039, 5.739], [8.41, 9.022, 7.687], [3.289, 8.158, 5.92], [5.456, 6.79, 6.716], [9.058, 4.013, 11.786], [3.045, 9.826, 7.932], [9.927, 9.384, 7.258], [4.382, 6.212, 10.497], [8.284, 3.799, 7.682], [2.797, 2.114, 10.351], [2.112, 3.453, 15.9], [10.483, 0.13, 6.385], [0.415, 9.039, 14.428], [7.74, 1.018, 6.267], [6.879, 6.454, 7.411], [4.402, 2.863, 6.427], [0.426, 1.409, 7.255], [0.468, 1.528, 11.431], [3.821, 6.833, 6.699], [3.861, 0.31, 5.656], [4.59, 4.364, 16.832], [6.807, 2.091, 13.69], [8.003, 7.577, 7.082], [0.567, 2.962, 7.646], [3.082, 6.84, 8.177], [1.294, 2.685, 10.641], [7.867, 2.301, 7.254], [8.279, 9.181, 9.279], [9.19, 0.723, 5.514], [6.716, 6.516, 9.03], [3.444, 5.372, 6.072], [4.472, 10.071, 8.706], [1.948, 3.514, 7.072], [1.648, 8.465, 17.841], [4.2, 10.419, 10.254], [2.856, 9.693, 6.302], [1.964, 8.765, 14.799], [7.543, 1.922, 11.096], [3.381, 5.776, 9.317], [6.392, 8.057, 11.133], [6.902, 2.607, 15.222], [8.104, 3.951, 9.273], [0.556, 2.949, 9.264], [3.469, 4.04, 7.022], [0.365, 10.011, 13.115], [7.447, 10.14, 7.049], [1.096, 1.9, 14.028], [6.364, 2.375, 12.169], [2.682, 0.54, 12.448], [1.51, 5.53, 11.486], [0.01, 6.114, 11.628], [3.98, 4.497, 8.527], [5.157, 0.792, 7.88], [1.917, 5.625, 9.938], [5.898, 1.74, 16.199], [3.67, 1.084, 11.215], [7.414, 4.981, 6.986], [8.527, 7.359, 14.218], [8.334, 6.098, 13.23], [7.549, 3.77, 20.329], [2.415, 8.155, 20.779], [4.219, 1.907, 20.078], [0.753, 10.317, 19.588], [8.876, 5.298, 20.612], [9.284, 0.953, 18.282], [0.661, 3.299, 18.978], [3.239, 1.907, 18.096], [5.913, 2.72, 20.9], [9.488, 2.839, 20.87], [2.36, 9.566, 24.498], [6.211, 5.352, 20.547], [2.358, 2.882, 22.973], [9.266, 6.618, 17.523], [5.858, 8.131, 22.979], [3.204, 7.33, 17.241], [4.108, 6.728, 22.493], [9.29, 8.094, 20.854], [9.36, 9.562, 24.503], [7.608, 9.25, 22.686], [2.358, 1.506, 24.445], [6.6, 4.202, 15.175], [5.887, 8.164, 20.785], [4.11, 0.217, 24.07], [4.163, 8.853, 19.902], [7.345, 1.222, 17.706], [2.359, 6.756, 24.448], [0.609, 9.25, 22.683], [0.611, 6.729, 22.492], [4.0, 8.657, 12.545], [0.608, 4.0, 22.68], [5.858, 2.883, 22.973], [7.61, 0.216, 24.071], [2.356, 4.315, 24.5], [7.607, 6.73, 22.492], [2.211, 5.263, 20.896], [4.107, 1.479, 22.489], [7.609, 5.466, 24.072], [0.611, 1.478, 22.487], [9.359, 2.882, 22.973], [7.817, 3.094, 18.511], [5.86, 4.311, 24.502], [8.238, 7.132, 15.817], [4.108, 5.466, 24.074], [7.61, 1.478, 22.488], [7.575, 6.974, 20.387], [0.609, 5.466, 24.071], [9.359, 6.753, 24.446], [0.393, 4.805, 20.369], [4.109, 4.0, 22.685], [0.209, 6.373, 19.157], [9.359, 8.132, 22.977], [3.535, 0.11, 20.246], [4.112, 9.252, 22.682], [9.359, 1.502, 24.442], [5.392, 7.097, 16.317], [2.36, 8.132, 22.976], [0.57, 8.24, 19.85], [0.61, 0.217, 24.069], [9.646, 8.548, 18.221], [4.11, 5.61, 20.581], [4.219, 9.151, 17.874], [5.858, 9.56, 24.507], [5.039, 9.65, 15.259], [9.359, 4.313, 24.5], [2.292, 2.471, 20.877], [0.133, 10.119, 17.512], [5.66, 1.022, 18.751], [0.593, 1.654, 20.312], [5.86, 1.5, 24.44], [7.609, 4.0, 22.683], [5.856, 6.751, 24.448], [2.555, 6.093, 12.572], [2.28, 5.537, 17.788], [0.689, 1.504, 16.656], [4.064, 6.875, 19.065], [9.758, 3.001, 17.332], [2.051, 5.02, 14.31], [3.439, 9.812, 14.107], [7.141, 9.732, 17.034], [3.176, 6.269, 15.443], [7.383, 8.53, 14.066], [0.115, 4.839, 13.902], [7.618, 6.566, 18.48], [4.016, 3.948, 19.427], [10.086, 7.728, 14.001], [3.083, 3.887, 17.701], [8.283, 2.221, 16.001], [6.47, 8.552, 15.796], [10.135, 9.687, 15.658], [5.512, 6.415, 13.554], [4.994, 5.265, 15.089], [4.395, 0.546, 17.078], [4.891, 7.201, 12.022], [3.97, 4.193, 14.091], [9.797, 4.85, 16.93]]}, "structure_after_r2SCAN": {"cell_angstrom": [10.5, 10.5, 30.0], "elements": "Si Si O O O Si O Si Si O O Si O O Si O O O O O O Si O O Si Si Si Si O O O Si O O O O Si O Si O O O O O Si O O O Si O O Si O Si O O Si O O O Si O Si O O O O O Si O Si O Hf O Hf O O O O O O O O O Hf Hf Hf Hf O O O O O O O Hf Hf Hf O O O O O Hf Hf O O O O Hf O Hf O O O Hf O Hf Hf O Hf O O Hf O O O O Hf Hf Hf O Hf O O O O O Hf O Hf O O O O O O O Sc Sc Sc O O O O O O O Nb O Nb O O Nb Sc Nb O O", "tags": "110100111011100001001011010000100110001000000011011111000101111100111011111111111121212121222112112221222221222212122122121212212121112121111222111111111111111111111111", "positions_angstrom": [[9.648, 5.206, 12.724], [6.699, 8.132, 9.574], [6.332, 1.3, 5.493], [2.902, 0.708, 15.534], [5.314, 8.679, 8.7], [4.929, 1.329, 6.347], [4.933, 1.719, 11.961], [7.892, 3.526, 10.819], [1.065, 0.863, 12.79], [9.841, 3.925, 7.22], [6.481, 3.936, 11.633], [1.686, 1.785, 15.585], [1.481, 3.871, 11.69], [1.359, 10.039, 5.739], [8.41, 9.022, 7.687], [3.289, 8.158, 5.92], [5.456, 6.79, 6.716], [9.106, 4.004, 11.757], [3.045, 9.826, 7.932], [9.927, 9.384, 7.258], [4.393, 6.211, 10.49], [8.284, 3.799, 7.682], [2.787, 2.089, 10.346], [2.114, 3.317, 15.928], [10.483, 0.13, 6.385], [0.396, 8.957, 14.433], [7.74, 1.018, 6.267], [6.879, 6.454, 7.411], [4.402, 2.863, 6.427], [0.426, 1.409, 7.255], [0.472, 1.508, 11.457], [3.821, 6.833, 6.699], [3.861, 0.31, 5.656], [4.571, 4.279, 16.914], [6.798, 2.039, 13.701], [8.003, 7.577, 7.082], [0.567, 2.962, 7.646], [3.082, 6.84, 8.177], [1.286, 2.661, 10.646], [7.867, 2.301, 7.254], [8.279, 9.181, 9.279], [9.19, 0.723, 5.514], [6.716, 6.516, 9.03], [3.444, 5.372, 6.072], [4.472, 10.071, 8.706], [1.948, 3.514, 7.072], [1.568, 8.318, 17.892], [4.197, 10.414, 10.255], [2.856, 9.693, 6.302], [1.929, 8.594, 14.781], [7.571, 1.918, 11.108], [3.383, 5.778, 9.323], [6.361, 8.025, 11.147], [6.841, 2.489, 15.26], [8.104, 3.951, 9.273], [0.556, 2.949, 9.264], [3.469, 4.04, 7.022], [0.415, 9.954, 13.135], [7.447, 10.14, 7.049], [1.051, 1.836, 14.074], [6.386, 2.364, 12.176], [2.699, 0.546, 12.47], [1.536, 5.512, 11.508], [0.044, 6.107, 11.68], [3.98, 4.497, 8.527], [5.157, 0.792, 7.88], [1.925, 5.629, 9.957], [5.815, 1.611, 16.205], [3.673, 1.079, 11.223], [7.414, 4.981, 6.986], [8.478, 7.28, 14.252], [8.325, 6.011, 13.263], [7.407, 3.547, 20.445], [2.241, 7.973, 20.875], [4.085, 1.725, 20.116], [0.626, 10.154, 19.671], [8.72, 5.097, 20.72], [9.18, 0.777, 18.314], [0.461, 3.133, 19.121], [3.159, 1.763, 18.123], [5.758, 2.503, 20.994], [9.288, 2.598, 20.991], [2.19, 9.322, 24.605], [6.067, 5.14, 20.629], [2.188, 2.638, 23.08], [9.169, 6.476, 17.598], [5.688, 7.887, 23.086], [3.111, 7.181, 17.33], [3.938, 6.484, 22.6], [9.125, 7.897, 20.95], [9.19, 9.318, 24.61], [7.438, 9.006, 22.793], [2.188, 1.262, 24.552], [6.565, 4.094, 15.248], [5.716, 7.934, 20.895], [3.94, -0.027, 24.177], [4.008, 8.65, 20.008], [7.249, 1.103, 17.743], [2.189, 6.512, 24.555], [0.438, 9.005, 22.79], [0.441, 6.484, 22.599], [3.977, 8.608, 12.528], [0.438, 3.755, 22.787], [5.688, 2.639, 23.08], [7.44, -0.029, 24.178], [2.186, 4.07, 24.606], [7.437, 6.486, 22.599], [2.073, 5.055, 21.023], [3.937, 1.234, 22.596], [7.439, 5.222, 24.179], [0.441, 1.234, 22.594], [9.189, 2.638, 23.08], [7.72, 2.926, 18.61], [5.69, 4.067, 24.609], [8.2, 7.022, 15.851], [3.938, 5.222, 24.181], [7.44, 1.234, 22.595], [7.415, 6.752, 20.489], [0.439, 5.221, 24.178], [9.189, 6.509, 24.553], [0.248, 4.651, 20.482], [3.939, 3.756, 22.792], [0.088, 6.215, 19.265], [9.189, 7.888, 23.084], [3.424, -0.073, 20.282], [3.942, 9.008, 22.788], [9.189, 1.258, 24.548], [5.368, 6.947, 16.389], [2.19, 7.888, 23.083], [0.393, 8.097, 19.96], [0.44, -0.027, 24.176], [9.573, 8.402, 18.267], [3.963, 5.406, 20.68], [4.14, 8.971, 17.969], [5.688, 9.316, 24.614], [4.935, 9.491, 15.319], [9.189, 4.068, 24.607], [2.143, 2.249, 20.965], [0.064, 9.978, 17.572], [5.55, 0.884, 18.77], [0.428, 1.47, 20.425], [5.69, 1.256, 24.547], [7.439, 3.756, 22.79], [5.686, 6.507, 24.555], [2.606, 6.034, 12.594], [2.177, 5.354, 17.834], [0.614, 1.413, 16.731], [3.897, 6.689, 19.171], [9.663, 2.868, 17.433], [2.073, 4.921, 14.341], [3.374, 9.699, 14.13], [7.052, 9.603, 17.066], [3.131, 6.15, 15.515], [7.325, 8.436, 14.111], [0.131, 4.789, 13.918], [7.534, 6.41, 18.567], [3.874, 3.767, 19.512], [10.013, 7.693, 13.994], [3.05, 3.751, 17.728], [8.208, 2.103, 16.061], [6.398, 8.421, 15.834], [10.153, 9.608, 15.684], [5.465, 6.389, 13.637], [4.994, 5.186, 15.164], [4.316, 0.365, 17.131], [4.874, 7.144, 12.063], [3.974, 4.116, 14.141], [9.72, 4.712, 17.015]]}, "run_times": ["melt and quench of 2 cells with the learned potential PET-MAD, 64 runs (168 atoms): 2,104 to 5,550 s each on 4 vCPUs (AMD EPYC, Intel Xeon).", "r²SCAN relaxation, 128 runs (168 atoms): 101 to 1,248 s each on 16 vCPUs (AMD EPYC, Intel Xeon).", "HSE06 single point, 4 runs (168 atoms): 422 to 907 s each on 16 vCPUs (AMD EPYC, Intel Xeon)."]}